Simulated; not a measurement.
{"formula": "K2NiPt3O6", "space_group": "R-3m", "property": "magnetic ground state among collinear orders", "method": {"name": "r²SCAN+U (U = 2.4 eV on Ni)", "program": "dft", "known_error": "On oxides and halides with a U in our tests, it told rightly whether a magnet has a net moment or is an antiferromagnet in 158 of 184, missed measured ordered moments by 0.3 μB on average, and gave an order to 10 of 11 that really have none. Its competing phases and elements may have used any of our builds. Put on one zero, their energies agreed within 0.13 meV per atom in nine of ten, but about one magnetic run in fifty ended in another state."}, "notes": ["The moments are spins alone, and a site's is that within a sphere whose radius is about 0.4 of its atom's shortest bond.", "The values with spin–orbit coupling rest on a further run, with no atom moved and the spins started along c. All the others leave it out.", "The magnetic orders were compared without spin–orbit coupling, which is strong on Pt, and can change which is lowest."], "caution": "Some of these results are doubtful; see the notes after them.", "structure": {"cell": {"a": 6.081, "c": 18.496}, "sites": [["K", "6c", 0, 0, 0.1661], ["Ni", "3a", 0, 0, 0], ["Pt", "9e", 0.5, 0, 0], ["O", "18h", 0.1614, 0.8386, 0.7218]], "relaxed_in": "r²SCAN+U (U = 2.4 eV on Ni)", "starting_structure": "a calculated one, made by putting other elements into a structure from the Materials Project or the Crystallography Open Database and relaxing it with the learned potential PET-OMat"}, "values": {"magnetic_order": "ferromagnetic", "kind_of_order_is_decided_in_this_method": false, "net_moment_μB_per_formula_unit": 4.0, "magnetisation_T": 0.24, "site_moments_μB": {"Ni": 1.68, "Pt": 0.37, "O": 0.12}, "spin_polarisation_at_fermi_level_percent": -98, "whole_band_gap_of_the_insulating_spin_eV": 2.76, "with_spin_orbit": {"sizes_of_spin_moments_μB": {"Ni": 1.68, "Pt": 0.29}, "net_spin_moment_μB_per_formula_unit": 3.59}, "without_it_on_the_same_k_points": {"sizes_of_spin_moments_μB": {"Ni": 1.68, "Pt": 0.37}, "net_spin_moment_μB_per_formula_unit": 4.0}, "list_of_orders": [{"order": "parallel spins", "energy_meV_per_magnetic_atom": 0}, {"order": "spins opposed in none of the Ni–Pt pairs at 3.04 Å, all at 6.41 Å and all of the Ni–Ni pairs at 7.09 Å", "energy_meV_per_magnetic_atom": 0.1}, {"order": "Ni opposed to Pt (spins opposed in all of the Ni–Pt pairs at 3.04 Å, all at 6.41 Å and none of the Ni–Ni pairs at 7.09 Å)", "energy_meV_per_magnetic_atom": 18.6}, {"order": "Ni opposed to Pt (spins opposed in all of the Ni–Pt pairs at 3.04 Å, all at 6.41 Å and none of the Ni–Ni pairs at 7.09 Å) (0.2 μB on Pt)", "energy_meV_per_magnetic_atom": 33}]}, "ground_state": {"method": "r²SCAN+U", "program": "dft", "energy_above_hull_meV_per_atom": 54}, "notes_on_the_results": {"notes": ["By their coarse meshes of k-points, the list's energies can be several meV off.", "The polarisation is averaged over about 0.1 eV, and is negative since it favours the minority spin.", "The magnetic order is undecided, since the lowest states are too close to rank with confidence. One of them has opposed spins and no net moment, and the values are for another.", "This is the lowest state found from 16 collinear starts. The list's distances and energies, per Ni or Pt atom, are from rougher runs with fewer k-points, on the structure relaxed from parallel spins. With the full k-points, and relaxed only where that promised a gain, the best other state lies 0.1 meV per Ni or Pt atom higher. The list leaves out further states, from +18.7 up.", "The electrons with a U may settle in several states, and this is the lowest that a search found in this cell.", "It is a half-metal, with its gap in the majority spin.", "The crystal comes out as a metal with its U, which suits insulators: a U favours moments, and an order of charges or orbitals that would open a gap can be missed.", "Spin–orbit coupling takes the ground state's density of states at the Fermi level from 0.18 to 0.43 per eV per atom."]}}